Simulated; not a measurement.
{"formula": "Ba2Zn2As2O", "space_group": "P6_3/mmc", "property": "vacancy", "of": {"defect": "Ba vacancy", "site": ["Ba", "2a", 0, 0, 0], "charge": 0}, "method": {"name": "r²SCAN supercell, relaxed in a fixed cell", "program": "dft", "known_error": "In 25 pure metals the vacancy's energy was 0.3 eV from the measured one on average and up to 1.1 eV off, and five vacancies other than O's in compounds with a gap were 0.2 to 1.1 eV too low; no alloy or metallic compound was checked, and of magnetic compounds only two oxides, whose O vacancies were 0.3 and 0.9 eV too high."}, "notes": ["It is in a supercell of 98 atoms that repeats every 11.6 Å.", "In the compound the chemical potential of Ba is at most its element's, and wherever it is lower, the vacancy costs less by as much.", "This functional tends to spread holes that may really be localised, with a distortion and a deep level, and no starting structure was made to localise a single one.", "Only the neutral defect was calculated, though in a crystal with a gap a charged one may cost less.", "An element's sites are numbered in the order in which the structure lists them.", "The remaining notes are on the crystal's structure and ground state.", "The gap of an oxide of Zn, Cd, In or tetravalent Sn in r²SCAN is often half the real one."], "caution": "Some of these results are doubtful; see the notes after them.", "structure": {"cell": {"a": 4.395, "c": 19.473}, "sites": [["Ba", "2a", 0, 0, 0], ["Ba", "2b", 0, 0, 0.25], ["Zn", "4f", "1/3", "2/3", 0.1437], ["As", "4f", "1/3", "2/3", 0.6113], ["O", "2c", "1/3", "2/3", 0.25]], "relaxed_in": "r²SCAN", "starting_structure": "a calculated one from the Open Quantum Materials Database"}, "values": {"formation_energy_with_its_atom_put_in_its_element_eV": 5.05, "the_same_with_no_atom_moved_eV": 5.31, "element_as": "bcc Ba (space group Im-3m)", "change_of_net_moment_muB": 0.0}, "ground_state": {"method": "r²SCAN", "program": "dft", "energy_above_hull_meV_per_atom": 0, "magnetic_order": "none"}, "notes_on_the_results": {"notes": ["Of the sites that DFT relaxed, the cheapest is Ba1.", "Relaxing moves the nearest atoms: 6 As by 0.02 Å outwards; 6 Zn by 0.04 Å inwards.", "The crystal's gap in r²SCAN is 0.86 eV, and the vacancy leaves 2.0 holes in the valence band or near it. Electrons or holes crowd the band of so small a cell, and an estimate of that, 0.21 eV, has been taken off the energy. Even so, the vacancy's energy can lie 0.5 eV from a lone one's.", "A learned potential (PET-OMat) gave DFT its first guesses, and found no other low minimum by pushing the atoms around this vacancy. A further starting structure for DFT, on one of the sites, had a new bond between two of the vacancy's anions. That gave no clearly lower form. Also relaxed: Ba2, 0.20 eV higher (its largest move is Zn's 0.68 Å and its shortest new contact is Zn–Zn at 3.29 Å)."]}, "run_times": {"this_property": ["The learned potential PET-OMat, relaxations of a supercell with a vacancy (97 atoms, 2 defect positions): 65 s on 16 vCPUs (AMD EPYC).", "r²SCAN relaxation in a fixed cell, 5 runs (2×2×2 k-mesh): from 34 s (97 atoms, 5 steps) to 4.3 min (97 atoms, 9 steps) on 16 vCPUs, summing to 7.3 min.", "r²SCAN single point, 12 runs (97 atoms): from 26 s (2×2×2 k-mesh) to 2.3 min (2×2×2 k-mesh, spin-polarised) on 16 vCPUs, summing to 16 min.", "r²SCAN single point, 2 runs (14 atoms): 7 s (56 k-points) and 16 s (224 k-points) on 4 vCPUs (Intel Xeon).", "Together these used 6.6 vCPU-hours.", "Its runs, timed or not, include those on the perfect crystal, but not any shared ones behind its element's energy."]}}